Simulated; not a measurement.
{"formula": "CoMn2N2", "space_group": "I4/mmm", "property": "magnetocrystalline anisotropy and orbital moments", "method": {"name": "r²SCAN with spin–orbit coupling, in the projected form, by second variation, summed by tetrahedra", "program": "dft", "known_error": "On 20 ferromagnetic metals in our tests, given their measured structures and orders, it had the measured easy direction for 16 and the anisotropy constant within a factor of two for 10, but another order can reverse its sign. r²SCAN has no unique form for spins that can tilt. On 60 random magnets with small cells, in the DFT code but with smearing, older PAW data and coarser k-meshes, the spin–orbit part in its multicollinear form, which we trust less, differed from the projected form's by a median of 21%, and had the other sign for 6. In the projected form, second variation came within 10% of self-consistent runs for 56 of the 58 of those that had both."}, "notes": ["In the calculated order, spins are opposed in all of the Co–Mn pairs at 2.77 Å and in none of the Co–Co pairs at 2.94 Å. The real crystal's pattern can be another.", "The anisotropy is for 0 K, and includes the dipolar energy. We haven't tested the orbital moments against measurements.", "The remaining notes are on the crystal's structure and ground state.", "r²SCAN can give a metal moments that are too large, or that the real one lacks, and can choose the wrong order.", "r²SCAN's large moments on Mn made several metals' volumes over 5% too large in our tests.", "r²SCAN puts the magnetic metals Cr, Fe and Co too low in energy beside many of their compounds, so this crystal's energy above the hull may be too high."], "caution": "The crystal's structure or ground state is in some doubt; see the notes after the results.", "values": {"anisotropy_constant_MJ_per_m3": 0.96, "anisotropy_energy_meV_per_magnetic_atom": 0.1, "easy_axis": "c", "direction_is_clear_of_the_k_point_error": true, "orbital_moments_μB": {"spins along c": {"Co": 0.067, "Mn": -0.004, "N": -0.006}, "spins along a": {"Co": 0.058, "Mn": 0.001, "N": 0.002}}}, "structure": {"cell": {"a": 2.939, "c": 11.568}, "sites": [["Co", "2a", 0, 0, 0], ["Mn", "4e", 0, 0, 0.3413], ["N", "4e", 0, 0, 0.1574]], "relaxed_in": "r²SCAN", "starting_structure": "a calculated one from the Alexandria database"}, "ground_state": {"method": "r²SCAN", "program": "dft", "energy_above_hull_meV_per_atom": 77, "magnetic_order": "antiferromagnetic", "kind_of_order_is_decided_in_this_method": false}, "notes_on_the_results": {"notes": ["Spin–orbit coupling is added to the collinear state by second variation. In r²SCAN the spin moments within atomic spheres are Co ±1.38, Mn ±3.37, N ±0.09 μB. The magnetic atoms are taken to be those of Co and Mn.", "The easy axis is c. Spins at right angles to it, along a, cost 0.100 meV per magnetic atom more, so K = 0.96 MJ/m³, to within about 0.03 from the k-points and how they are summed.", "In meV per magnetic atom, the energy along a less that along c is made of +0.177 from spin–orbit coupling in second variation with smearing, +0.004 from removing the smearing and −0.081 from the dipolar fields between the atoms (without a sample's shape). Half the change in each element's spin–orbit energy is Co +0.124, Mn +0.060, N −0.008. That splits what two elements cause together equally between them, and would add up to the first part if second order were exact.", "Orbital moments are means over a site's atoms, projected on orthogonalised (Löwdin) atomic orbitals, in second variation, and positive where parallel to the atom's spin.", "The dipolar part is summed over the spin density of the run without spin–orbit coupling. It leaves out each atom's field on itself, taking an atom to be all the points that lie nearest to it. With touching spheres as the atoms, it would be −0.075 meV per magnetic atom, in place of −0.081.", "In its projected form, r²SCAN sees the spin density only along the direction that is being tested, so a tilt of the spins away from that direction has no exchange field.", "The finest k-mesh has 3,200 points. The directions' energies are summed on it by tetrahedra, which have no smearing but converge more slowly with the k-mesh. The density, the spin and orbital moments and the elements' shares have a Gaussian smearing of 0.1 eV. The PAW data and the cutoff, of 561 eV, are the defaults of the DFT code.", "The remaining notes are on the crystal's structure and ground state.", "Learned potentials relaxed some other structures of this formula and put them higher, and DFT didn't calculate them, so one may still be lower.", "The magnetic order is undecided, since the lowest states are too close to rank with confidence."]}, "run_times": {"this_property": ["r²SCAN single point (10 atoms, 400 k-points, spin-polarised): 35 s on 4 vCPUs (Intel Xeon).", "NumPy and SciPy, dipolar sum over the spin density: 10 s on 4 vCPUs (Intel Xeon).", "r²SCAN single point with force-theorem magnetic anisotropy, continued from the converged state (10 atoms, 400 k-points, 3,200-point k-mesh for the non-self-consistent bands, spin-polarised): 5.7 min on 4 vCPUs (Intel Xeon).", "Together these used 26 vCPU-minutes."]}}